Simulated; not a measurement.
{"formula": "Ba6As2PS", "space_group": "P2_1/c", "property": "magnetic ground state among collinear orders", "method": {"name": "r²SCAN+rVV10", "program": "dft", "known_error": "On metals with no moment on V to Ni or in an f shell in our tests, it told rightly whether a magnet has a net moment or is an antiferromagnet in 4 of 7, gave moments to 7 of 18 that have no magnetic order, and made weak magnets' moments several times too large. Its competing phases and elements may have used any of our builds. Put on one zero, their energies agreed within 0.13 meV per atom in nine of ten, but about one magnetic run in fifty ended in another state."}, "notes": ["The moments are spins alone, and a site's is that within a sphere whose radius is about 0.4 of its atom's shortest bond.", "A label such as Ba1 counts that element's sites, in the structure's order.", "The polarisation is averaged over about 0.1 eV."], "caution": "Some of these results are doubtful; see the notes after them.", "values": {"magnetic_order": "ferromagnetic", "kind_of_order_is_decided_in_this_method": false, "net_moment_μB_per_formula_unit": 0.98, "magnetisation_T": 0.03, "site_moments_μB": {"Ba1": 0.04}, "spin_polarisation_at_fermi_level_percent": 89, "list_of_orders": [{"order": "parallel spins", "energy_meV_per_magnetic_atom": 0}, {"order": "no moments", "energy_meV_per_magnetic_atom": 9.1}]}, "structure": {"cell": {"a": 7.742, "b": 8.682, "c": 13.727, "beta": 123.59}, "sites": [["Ba", "4e", 0.0989, 0.0603, 0.25], ["Ba", "4e", 0.2543, 0.69, 0.0752], ["Ba", "4e", 0.3974, 0.1857, 0.0759], ["As", "4e", 0.2975, 0.0986, 0.75], ["P", "2a", 0, 0, 0], ["S", "2d", 0.5, 0, 0.5]], "relaxed_in": "r²SCAN+rVV10", "starting_structure": "a calculated one from the Alexandria database"}, "ground_state": {"method": "r²SCAN+rVV10", "program": "dft", "energy_above_hull_meV_per_atom": 90}, "notes_on_the_results": {"notes": ["By their coarse meshes of k-points, the list's energies can be several meV off.", "The magnetic order is undecided, since a rougher run with opposed spins, which are slight within the atomic spheres, ended near or below parallel spins and wasn't followed up. The values are for the lowest of the other states. DFT often gives a metal weak moments that the real one lacks, so this one's may not be real.", "No state is clearly lower than this one, of those found from seven collinear starts. The list's distances and energies, per Ba, are from rougher runs with fewer k-points, on the structure relaxed from parallel spins. With the two compared states relaxed and with the full k-points, the best other state lies 7.6 meV per Ba higher. Most of the moment lies outside the spheres of the atoms that count as magnetic, so these energies aren't couplings between those atoms' spins. One rougher run, whose opposed spins are slight within the atomic spheres, ended 0.9 meV per Ba above parallel spins, and isn't counted among the other states. So parallel spins may lead by less or not at all.", "It isn't a half-metal: the minority spin has a gap of 1.12 eV, but the Fermi level lies 0.20 eV above it."]}}